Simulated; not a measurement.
{"formula": "Cs3NaU3Se8", "space_group": "R-3m", "property": "orbital make-up of the electronic states", "method": {"name": "r²SCAN+rVV10, with Löwdin's projections of the states", "program": "our DFT code", "known_error": "In our tests on 61 crystals, our DFT code and VASP agreed within 0.05 eV on a centre and 1 point on a share nine times in ten, but another choice of orbitals often changes a share by 10 to 60% of itself, and typically moves a centre by 0.1 eV, or by 0.3 for an early metal's d and 0.7 for a metal's p."}, "notes": ["Our DFT code projects the states on free atoms' orbitals, made orthogonal by Löwdin's method, and our own script averages over energy, so counts and shares are approximate.", "A shell's centre is the mean energy of the middle 80% of its filled states, over all its element's atoms, and its marks are the means around their 10% and 90% points. Its count includes its share of the bonds, so a formally empty shell has one too.", "Energies are from the valence-band top, and states are counted down to −12 eV, or −17 for Cs 5p, U 6d and Se 4p. A shell may have gaps between its marks, so its centre is a mean and needn't be a level. Weight in a distant band can pull a mark far out, and the centre too.", "In reality the 5f states of U are much changed by spin–orbit coupling and by correlation, which are left out, so their figures are only a rough guide.", "The shares of the highest filled and the lowest empty state are means over any states that are degenerate with them. Those within 0.3 eV can differ, since a flatter band nearby can outweigh that state.", "The rest of the states lies in shells that aren't named, such as most elements' outer s, or in no orbital, as between the atoms. Most metals' empty p shells aren't projected on, so their neighbours' counts and shares take in part of that weight.", "The empty d shell of Cs isn't projected on, so the other atoms' shares take in part of that weight.", "The d shell of U is wide enough to take in part of the neighbours' states, so its weight in the filled states can be too high.", "These states are calculated without spin–orbit coupling, which would split Cs 5p and Se 4p.", "The remaining notes are on the crystal's structure and ground state.", "A partly filled 5f shell has several states in r²SCAN, and a calculation can end in one that is up to 0.1 eV per atom above the lowest, with another gap and another ranking of the magnetic orders.", "The ground state's moments on uranium are the spins alone, without the orbital moments that spin–orbit coupling brings. The real moments on uranium, and their order, may be quite different, or they may vanish.", "r²SCAN puts the filled 5f levels of uranium too high and the empty ones too low, so the real gap may be much wider than r²SCAN's.", "r²SCAN+rVV10 can choose the wrong magnetic order, or give one to a crystal that really has none."], "caution": "The crystal's structure or ground state is in some doubt; see the notes after the results.", "structure": {"cell": {"a": 8.464, "c": 24.908}, "sites": [["Cs", "9d", 0.5, 0, 0.5], ["Na", "3a", 0, 0, 0], ["U", "9e", 0.5, 0, 0], ["Se", "6c", 0, 0, 0.2706], ["Se", "18h", 0.1558, 0.8442, 0.6051]], "relaxed_in": "r²SCAN+rVV10", "starting_structure": "a calculated one from the Alexandria database"}, "values": {"filled_shells": {"Cs 5p": {"electrons_per_atom": 6.0, "centre_eV": -9.22, "lower_mark_eV": -9.6, "upper_mark_eV": -9.0}, "U 6d": {"electrons_per_atom": 2.3, "centre_eV": null, "lower_mark_eV": null, "upper_mark_eV": -2.0}, "U 5f": {"electrons_per_atom": 2.9, "centre_eV": -0.85, "lower_mark_eV": -2.2, "upper_mark_eV": -0.1}, "Se 4p": {"electrons_per_atom": 4.6, "centre_eV": -2.42, "lower_mark_eV": -3.6, "upper_mark_eV": -1.4}}, "shares_within_0.3_eV_of_the_valence_band_top_percent": {"U 5f": 84, "Se 4p": 8, "U 6d": 6, "the rest": 2}, "shares_within_0.3_eV_of_the_conduction_band_bottom_percent": {"U 5f": 81, "Se 4p": 10, "U 6d": 7, "the rest": 3}, "shares_of_the_highest_filled_state_percent": {"U 5f": 90, "Se 4p": 9, "the rest": 2}, "shares_of_the_lowest_empty_state_percent": {"U 5f": 87, "U 6d": 7, "Se 4p": 4, "the rest": 2}, "other_spins_edge_below_the_valence_band_top_eV": 1.02, "other_spins_edge_above_the_conduction_band_bottom_eV": 0.99, "top_and_bottom_have_opposite_spins": false}, "ground_state": {"method": "r²SCAN+rVV10", "program": "our DFT code", "energy_above_hull_meV_per_atom": 17, "magnetic_order": "ferromagnetic", "kind_of_order_is_decided_in_this_method": false}, "notes_on_the_results": {"notes": ["Part of U 6d lies far down, among the s bands, which pull its lower mark down to −12.5 eV, and can pull its centre too, which comes out at −4.15 eV, so neither is given as a value.", "The highest energy at which Cs 5p holds most of the states is −8.97 eV, and the next band begins 4.70 eV above that.", "The remaining notes are on the crystal's structure and ground state.", "The magnetic order is undecided, since the lowest states are too close to rank with confidence."]}, "run_times": {"this_property": ["Our DFT code, r²SCAN+rVV10 single point with density of states (15 atoms, 4×4×4 k-mesh, 8×8×8 k-mesh for the density of states, spin-polarised): 2.5 min on 16 vCPUs (Intel Xeon)."]}}